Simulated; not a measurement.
{"formula": "Hf2IrPt", "space_group": "Cmcm", "property": "orbital make-up of the electronic states", "method": {"name": "r²SCAN, with Löwdin's projections of the states", "program": "our DFT code", "known_error": "In our tests on 61 crystals, our DFT code and VASP agreed within 0.05 eV on a centre and 1 point on a share nine times in ten, but another choice of orbitals often changes a share by 10 to 60% of itself, and typically moves a centre by 0.1 eV, or by 0.3 for an early metal's d and 0.7 for a metal's p."}, "notes": ["Our DFT code projects the states on free atoms' orbitals, made orthogonal by Löwdin's method, and our own script averages over energy, so counts and shares are approximate.", "A shell's centre is the mean energy of the middle 80% of its filled states, over all its element's atoms, and its marks are the means around their 10% and 90% points. Its count includes its share of the bonds, so a formally empty shell has one too.", "Energies are from the Fermi level, and states are counted down to −12 eV, or −17 for Hf 5d. A shell may have gaps between its marks, so its centre is a mean and needn't be a level. Weight in a distant band can pull a mark far out, and the centre too.", "Densities of states are of both spins, and are converged to about 5%, except beside narrow peaks and in dips. Those at the Fermi level are averaged over about 0.1 eV, so beside a steep edge they take in its tail.", "The rest of the states lies in shells that aren't named, such as most elements' outer s, or in no orbital, as between the atoms. Most metals' empty p shells aren't projected on, so their neighbours' counts and shares take in part of that weight.", "These states are calculated without spin–orbit coupling, which would split Hf 5d, Ir 5d and Pt 5d."], "values": {"filled_shells": {"Hf 5d": {"electrons_per_atom": 2.9, "centre_eV": -3.38, "lower_mark_eV": -5.9, "upper_mark_eV": -0.8}, "Ir 5d": {"electrons_per_atom": 8.0, "centre_eV": -3.46, "lower_mark_eV": -5.0, "upper_mark_eV": -2.0}, "Pt 5d": {"electrons_per_atom": 8.8, "centre_eV": -4.36, "lower_mark_eV": -5.9, "upper_mark_eV": -2.5}}, "states_at_the_fermi_level_per_eV_per_atom": 0.49, "mean_states_per_eV_per_atom_in_ranges_from_the_fermi_level": {"−1.5 to 0 eV": 0.45, "−0.3 to 0 eV": 0.38, "0 to 0.3 eV": 0.61, "0 to 1.5 eV": 0.77}, "shares_at_the_fermi_level_percent": {"Hf 5d": 54, "Ir 5d": 11, "Pt 5d": 10, "the rest": 25}, "states_at_the_fermi_level_per_eV_per_atom_of_its_element": {"Hf 5d": 0.53, "Ir 5d": 0.22, "Pt 5d": 0.2}}, "structure": {"cell": {"a": 3.527, "b": 19.392, "c": 4.284}, "sites": [["Hf", "4c", 0, 0.0634, 0.25], ["Hf", "4c", 0, 0.8035, 0.25], ["Ir", "4c", 0, 0.6668, 0.25], ["Pt", "4c", 0, 0.4451, 0.25]], "relaxed_in": "r²SCAN", "starting_structure": "a calculated one from the Open Quantum Materials Database"}, "ground_state": {"method": "r²SCAN", "program": "our DFT code", "energy_above_hull_meV_per_atom": 66, "magnetic_order": "none"}, "notes_on_the_results": {"notes": ["Within 1.5 eV of the Fermi level the density of states, per eV and atom and averaged over about 0.1 eV, is highest (0.96) at +1.20 eV. Within 1.5 eV of the Fermi level it is lowest (0.33) at −0.30 eV."]}, "run_times": {"this_property": ["Our DFT code, r²SCAN single point with density of states (8 atoms, 800 k-points, 5,415-point k-mesh for the density of states): 40 s on 16 vCPUs (AMD EPYC)."]}}